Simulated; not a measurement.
{"formula": "Bi4MgS7", "space_group": "Cm", "property": "refractive index and optical absorption", "method": {"name": "r²SCAN+rVV10 by independent particles, moved to HSE06's gap, without excitons, local fields, phonons or spin–orbit coupling", "program": "dft", "known_error": "In our test on PbTe, whose gap spin–orbit coupling nearly closes, this method falsely made it a solar cell of 28% efficiency."}, "notes": ["If p, d or f levels of Bi form a band edge, spin–orbit coupling mixes them, which can shrink the spread between polarisations.", "The onsets share the error of HSE06's gap. In our tests on 56 compounds of Tl, Pb or Bi, HSE06 without spin–orbit coupling missed the measured gap by 0.5 eV on average, and was usually too wide.", "Coordinates of k are in the reciprocal axes of the conventional cell.", "The remaining notes are on the crystal's structure and ground state.", "Without spin–orbit coupling, the gap in r²SCAN+rVV10 of a compound of Pb, Bi or Po can be far wider than the real one, as it is in PbTe and Bi₂Te₃.", "With spin–orbit coupling a gap in r²SCAN+rVV10 is usually too narrow, so it needn't be nearer the real one than the gap without."], "caution": "Some of these results are doubtful; see the notes after them.", "structure": {"cell": {"a": 12.886, "b": 3.947, "c": 12.023, "beta": 105.45}, "sites": [["Bi", "2a", 0, 0, 0], ["Bi", "2a", 0.1488, 0, 0.4322], ["Bi", "2a", 0.3107, 0, 0.1561], ["Bi", "2a", 0.6603, 0, 0.7467], ["Mg", "2a", 0.8982, 0, 0.5737], ["S", "2a", 0.0268, 0, 0.7719], ["S", "2a", 0.2847, 0, 0.6383], ["S", "2a", 0.3425, 0, 0.9466], ["S", "2a", 0.528, 0, 0.5348], ["S", "2a", 0.6608, 0, 0.0412], ["S", "2a", 0.7701, 0, 0.3745], ["S", "2a", 0.9664, 0, 0.2128]], "relaxed_in": "r²SCAN+rVV10", "starting_structure": "a calculated one from the Alexandria database"}, "values": {"refractive_index_at_long_wavelengths": 3.28, "electronic_permittivity": 10.7, "refractive_index_at_589_nm": 4.0, "refractive_index_at_589_nm_by_polarisation": {"perpendicular to the ab plane": 3.62, "along a": 3.95, "along b": 4.38}, "birefringence_at_long_wavelengths": 0.337, "birefringence_at_589_nm": 0.76, "abbe_number": null, "onset_of_direct_absorption_at_1_per_μm_eV": 1.86, "onset_above_band_gap_eV": 0.08, "onset_of_direct_absorption_at_10_per_μm_eV": 2.37, "direct_absorption_at_589_nm_per_μm": 1.8, "efficiency_of_an_ideal_solar_cell_0.5_μm_thick_by_direct_absorption_percent": 23.3}, "ground_state": {"method": "r²SCAN+rVV10", "program": "dft", "energy_above_hull_meV_per_atom": 18, "magnetic_order": "none"}, "notes_on_the_results": {"notes": ["Spin–orbit coupling takes much of HSE06's gap, so this spectrum, which lacks it, may be far from the real one.", "Every transition is moved up by 0.30 eV, which makes the least direct gap 1.79 eV, as in HSE06. That is also its band gap.", "The transition across r²SCAN+rVV10's least direct gap, at the zone-boundary point k = (1, 0, −0.5), is allowed: its Kane energy 2|p|²/m is 1.44 eV, as a mean over polarisations.", "Some polarisation reaches 1 per μm at 1.81 eV, and at 2.17 eV all of them do, a spread of 0.36 eV. The first polarisation lies nearly perpendicular to the bc plane and the last nearly perpendicular to the ab plane, 85° apart.", "Up to 9 eV, the mean ε₂, smoothed, has a peak of 19 at 3.8 eV.", "Light of 589 nm lies above the direct gap, so the index there is the real part of a complex one, which we haven't tested and which can change fast with the wavelength. The mean index rises by 0.4411 from 656 to 486 nm, for an Abbe number of 6.8, which doesn't count, since the crystal absorbs at or near those wavelengths.", "Sunlight (AM1.5G) offers 20.0 mA/cm² above the band gap of 1.79 eV, of which a film 500 nm thick on a mirror, with no reflection at its front, absorbs 17.0. With only the radiative loss of a perfect absorber with that gap, a film's efficiency would be 23.3%.", "Spin–orbit coupling, which is left out, narrows the least direct gap by 0.86 eV, and may move the onsets by as much. The absorption at 589 nm could then be much stronger. A solar cell's efficiency could be far from this one."]}, "run_times": {"this_property": ["HSE06 single point with band energies (12 atoms, 81 k-points, bands at 9 k-points): 64 s on 16 vCPUs (AMD EPYC).", "r²SCAN+rVV10 single point with independent-particle optics, 2 runs (12 atoms, 80 k-points): 52 s (1 k-point for the optics, 19 empty bands) and 12 min (55 empty bands) on 4 vCPUs (AMD EPYC).", "Together these used 68 vCPU-minutes."]}}